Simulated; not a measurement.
{"reaction": "CuCl(NH3) → CuCl + NH3", "what": "Loss of NH3 from amminechlorocopper as a neutral molecule, in the gas", "ligands": {"NH3": "ammine"}, "about": "Each species is calculated as one uncharged molecule in vacuum, in its lowest form found, whatever its form in a real solid, liquid or vapour. Molecules are chosen to fill series, and some have never been made.", "series": ["Loss of NH3 from MCl(NH3) as a neutral molecule, in the gas", "Loss of L from CuClL as a neutral molecule, in the gas", "Loss of NH3 from Cu(NH3)Z as a neutral molecule, in the gas"], "method": {"program": "The DFT code, in Gaussian basis sets, with all electrons and scalar relativity (X2C).", "structures": "Shapes, conformers and spins were searched with the learned potential OrbMol-v2. The lowest few of each spin were then relaxed in PBE0-D3(BJ), which also gave the harmonic vibrations. That used x2c-TZVPPall on C and H, and the energies' basis on other atoms.", "energies": "Single points on those structures, each with a search for lower electronic states, in x2c-TZVPPall (quadruple zeta from K on) with added diffuse functions, and with no counterpoise correction. Open shells are unrestricted, and so is a singlet where that lowers it. Each species has the spin that is lowest in ωB97M-V, which is the main method. ωB97M(2) is a double hybrid. Its second-order term can fail badly for a partly filled d shell, above all in the first row.", "CCSD(T)": "On restricted Hartree–Fock orbitals, in x2c-TZVPPall, plus MP2's change on going to x2c-QZVPPall with added diffuse functions. Hf to Hg instead have cc-pwCVTZ-PP and cc-pwCVQZ-PP, with core potentials. The valence is correlated, with any shells just under it, and the rest is frozen. It isn't extrapolated to a complete basis.", "thermal_terms": "An ideal gas at 1 bar, of rigid rotors with PBE0-D3(BJ)'s unscaled harmonic vibrations. The entropy of modes under about 100 cm⁻¹ is damped by Grimme's formula. Only one conformer counts, so entropies and free energies of floppy molecules are rough. All the methods share these terms, and the spin–orbit shift.", "charges_and_bond_orders": "Intrinsic charges and spin populations come from the DFT code's own form of intrinsic atomic orbitals, and bond orders are Wiberg–Mayer indices in similar orbitals.", "spin_orbit_coupling": "Only degenerate radicals' first-order lowering is counted, from their PBE0 orbitals, or for a free atom from the DFT code's built-in PBE atom."}, "check_against_measurements": "On 25 measured binding enthalpies of neutral ligands (mostly CO on transition metals, and amines and ethers on group 13), ωB97M-V is off by a mean of 13 kJ/mol (12%), and misses the marks that were set beforehand. Its changes between like molecules are 52% off, and 23 of the 27 clear ones have the right sign. The other methods' mean errors are PBE0-D3(BJ) 14% (a miss), r²SCAN-D4 17% (a miss), ωB97M(2) 27% (a miss), CCSD(T) 9.9% on 18. CCSD(T)'s leaves out 2 cases with a free Cu atom or opposed spins, withheld by a rule made after this check showed that such values can be far off.", "check_of_the_search": "Of 139 random reactions that were searched again, with 2.5 times the effort and other random starts, 0 of 263 species and 2 of 32 saddles came out over 4 kJ/mol lower. The largest fall in a barrier was 41 kJ/mol (13%). The reaction enthalpies moved by a mean of 0.1 kJ/mol (0.04%). That leaves out 1 whose repeat hadn't ended.", "products_less_reactants": {"enthalpy_at_298_K_kJ_per_mol": {"ωB97M-V": 167.3, "PBE0-D3(BJ)": 173.1, "r²SCAN-D4": 191.6, "ωB97M(2)": 191.6, "CCSD(T)": 188.6}, "agreement": "The 5 values agree on its sign. They span 24 kJ/mol, or 15% of ωB97M-V's.", "its_parts_kJ_per_mol": {"ωB97M-V electronic energy": 175.8, "spin–orbit shift": 0.0, "PBE0-D3(BJ) zero-point energy": -12.0, "heating to 298 K": 3.6}, "PBE0-D3(BJ)_entropy_at_298_K_J_per_mol_K": 138, "ωB97M-V_Gibbs_energy_at_1_bar_kJ_per_mol": {"298 K": 126, "500 K": 98, "700 K": 70}, "D3(BJ)_dispersion's_part_of_PBE0's_value_kJ_per_mol": 4.3}, "the_broken_bond_in_PBE0-D3(BJ)": {"ligand": "NH3", "distances_Å": {"Cu–N": 1.914}, "bond_order": 0.34, "relaxed_force_constant_N_per_m": 170, "ligand's_intrinsic_charge_e": 0.16, "ligand's_Bader_charge_e": 0.15, "electronic_energy_to_part_the_unrelaxed_fragments_kJ_per_mol": 182, "their_relaxation_afterwards_kJ_per_mol": {"the rest": 0, "the ligand": 0}}, "ceilings_on_the_rate": {"method": "A rough ceiling, as no path was searched: the equilibrium constant, times the rate at which the two products would rejoin if every collision of hard spheres 5 Å across did so, and at most kT/h. A barrier to rejoining, a change of spin or the need to line up makes the real rate lower, perhaps by powers of ten. It's the forward rate alone, in the high-pressure limit, so a small molecule at a reactor's pressure can be far slower, and a surface far faster. The rates aren't checked against measurements, and an error of 10 kJ/mol changes one 8-fold at 300 °C. The methods share their entropies, whose error can be tenfold too, and isn't in the spread.", "200 °C": {"log10_of_the_rate_per_s": {"ωB97M-V": -1.2, "PBE0-D3(BJ)": -1.9, "r²SCAN-D4": -3.9, "ωB97M(2)": -3.9, "CCSD(T)": -3.6}, "spread_across_methods_in_powers_of_ten": 2.7, "in_ωB97M-V": {"set_by": "the products' parting", "ΔH_kJ_per_mol": 167, "log10_of_the_prefactor_of_exp(−ΔH/RT)_per_s": 17.2}}, "300 °C": {"log10_of_the_rate_per_s": {"ωB97M-V": 2.0, "PBE0-D3(BJ)": 1.4, "r²SCAN-D4": -0.2, "ωB97M(2)": -0.2, "CCSD(T)": 0.0}, "spread_across_methods_in_powers_of_ten": 2.2, "in_ωB97M-V": {"set_by": "the products' parting", "ΔH_kJ_per_mol": 166, "log10_of_the_prefactor_of_exp(−ΔH/RT)_per_s": 17.1}}, "400 °C": {"log10_of_the_rate_per_s": {"ωB97M-V": 4.2, "PBE0-D3(BJ)": 3.7, "r²SCAN-D4": 2.3, "ωB97M(2)": 2.3, "CCSD(T)": 2.5}, "spread_across_methods_in_powers_of_ten": 1.9, "in_ωB97M-V": {"set_by": "the products' parting", "ΔH_kJ_per_mol": 165, "log10_of_the_prefactor_of_exp(−ΔH/RT)_per_s": 17.0}}}, "species": [{"species": "CuCl(NH3)", "name": "amminechlorocopper", "formula": "H3ClCuN", "spin": "singlet", "starts_relaxed": {"by the learned potential": 40, "by DFT, until clearly higher": 3}, "in_PBE0-D3(BJ)": {"bonds_to_the_centre": [{"ligand": "Cl", "count": 1, "distances_Å": {"Cu–Cl": 2.06}, "bond_order": 0.55, "relaxed_force_constant_N_per_m": 229, "ligand's_intrinsic_charge_e": -0.68}, {"ligand": "NH3", "count": 1, "distances_Å": {"Cu–N": 1.914}, "bond_order": 0.34, "relaxed_force_constant_N_per_m": 170, "ligand's_intrinsic_charge_e": 0.16}], "angles_degrees": {"Cl–Cu–N": [180]}, "centre's_charge_e": {"intrinsic": 0.52, "Bader": 0.5}, "dipole_moment_D": 8.77, "highest_filled_level_eV": -6.65, "orbital_gap_eV": 5.34, "zero_point_energy_kJ_per_mol": 105.1, "entropy_at_298_K_J_per_mol_K": 292, "strongest_harmonic_infrared_bands_[cm⁻¹,km/mol]": [[376, 20], [615, 41], [1233, 134], [1656, 49], [3596, 91]], "atoms_Å": "Cu 0.000 0.000 0.000; Cl -0.775 -0.900 1.683; N 0.717 0.837 -1.565; H 0.099 0.729 -2.362; H 1.615 0.442 -1.823; H 0.856 1.832 -1.424"}}, {"species": "CuCl", "name": "copper monochloride", "formula": "ClCu", "spin": "singlet", "spins_tried": ["singlet", "triplet"], "starts_relaxed": {"by the learned potential": 14, "by DFT, until clearly higher": 2}, "in_PBE0-D3(BJ)": {"bonds_to_the_centre": [{"ligand": "Cl", "count": 1, "distances_Å": {"Cu–Cl": 2.05}, "bond_order": 0.71, "relaxed_force_constant_N_per_m": 229, "ligand's_intrinsic_charge_e": -0.6}], "centre's_charge_e": {"intrinsic": 0.6, "Bader": 0.56}, "dipole_moment_D": 4.89, "highest_filled_level_eV": -7.52, "orbital_gap_eV": 4.52, "zero_point_energy_kJ_per_mol": 2.5, "entropy_at_298_K_J_per_mol_K": 237, "strongest_harmonic_infrared_bands_[cm⁻¹,km/mol]": [[414, 19]], "atoms_Å": "Cu 0.000 0.000 0.000; Cl -1.298 -1.571 -0.228"}}, {"species": "NH3", "name": "ammonia", "formula": "H3N", "smiles": "N", "spin": "singlet"}], "run_times": ["search over shapes, conformers and spins, with the learned potential OrbMol-v2, 3 runs (2 to 6 atoms): 11 to 34 s each on 4 vCPUs (AMD EPYC).", "PBE0-D3(BJ) relaxations and vibrations, in the DFT code, 3 runs (2 to 6 atoms): 7 to 137 s each on 4 vCPUs (AMD EPYC).", "single points in four functionals, with PBE0's charges and bond orders, in the DFT code, 3 runs (2 to 6 atoms): 15 to 79 s each on 4 vCPUs (AMD EPYC).", "CCSD(T) in a triple-zeta basis, and MP2 in a quadruple-zeta one, in the DFT code (6 atoms): 27 s on 8 vCPUs (AMD EPYC).", "CCSD(T) in a triple-zeta basis, and MP2 in a quadruple-zeta one, in the DFT code, 2 runs (2 to 4 atoms): 3 to 8 s each on 4 vCPUs (AMD EPYC).", "PBE0-D3(BJ) single points of the two unrelaxed fragments, in the DFT code (2 atoms): 13 s on 4 vCPUs (AMD EPYC)."]}